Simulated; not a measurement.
{"formula": "PrMnGeO5", "space_group": "P-1", "property": "dielectric response", "method": {"name": "r²SCAN+U (U = 1.7 eV on Mn) finite displacements for the vibrations and the Born charges, by forces and Berry phases, and HSE06 perturbation theory for the electronic permittivity, at 0 K, in its magnetic order", "program": "our DFT code", "known_error": "In our tests of this method on magnetic insulators in which HSE06 gave a value, most of them with a U, the electronic permittivity was typically 5% from the measured one (12 crystals, whose mean errors reached 10%), and the static one typically 7% (15, many measured at room temperature, whose mean errors reached 21%), but no tested crystal had 4f in the core."}, "notes": ["Perturbation theory here doesn't take r²SCAN with spin, so the electronic permittivity is HSE06's, on the same structure.", "The indices and the reflectance, at normal incidence, hold well below the gap and above the vibrations, and the polarisability is by Clausius and Mossotti's relation. A single permittivity is a mean over directions, and the single index and the reflectance follow from the mean electronic permittivity. The principal indices are listed lowest first, and the birefringence is their spread.", "Tensors have x along a and y in the plane of a and b, and a Born tensor is that of the atom at its site's listed position, with a row for each direction of the field. An element's sites are numbered in the structure's order.", "The listed frequencies are harmonic, at Γ and transverse, with each degenerate set given once. Stability away from Γ wasn't calculated.", "The remaining notes are on the crystal's structure and ground state.", "Pr is calculated as trivalent, with its 4f electrons held in the core, so their moment and levels are left out. Its PAW file is pslibrary's, regenerated with an added f projector that was set by agreement with VASP.", "Pr's filled 4f level can really lie above the anions' bands, and narrow the gap greatly.", "In our tests on oxides, the gap in r²SCAN with a U missed measured ones by 0.5 eV on average, and was about as often too wide as too narrow.", "r²SCAN+U can choose the wrong magnetic order, or give one to a crystal that really has none."], "values": {"static_permittivity": 12.6, "electronic_permittivity": 4.09, "ionic_permittivity": 8.55, "refractive_index": 2.02, "principal_refractive_indices": [1.933, 2.011, 2.119], "birefringence": 0.186, "reflectance_below_the_gap": 0.114, "electronic_polarisability_Å3_per_formula_unit": 12.2, "static_permittivity_tensor": [[12.8, 0.1, 0.2], [0.1, 12.8, -0.9], [0.2, -0.9, 12.3]], "electronic_permittivity_tensor": [[3.88, -0.11, -0.15], [-0.11, 3.98, -0.18], [-0.15, -0.18, 4.41]], "born_charges_e": [{"site": "Pr", "mean": 4.03, "tensor": [[4.43, -0.31, 0.11], [-0.16, 3.9, 0.13], [-0.01, 0.11, 3.76]]}, {"site": "Mn1", "mean": 3.49, "tensor": [[2.81, -0.14, -0.01], [-0.21, 3.63, -0.71], [0.51, -1.07, 4.04]]}, {"site": "Mn2", "mean": 3.55, "tensor": [[3.02, 0.4, -0.61], [0.65, 3.17, -0.17], [-0.69, 0.53, 4.47]]}, {"site": "Ge", "mean": 3.35, "tensor": [[3.22, -0.1, -0.06], [-0.45, 3.5, 0.08], [-0.28, -0.27, 3.34]]}, {"site": "O1", "mean": -2.14, "tensor": [[-2.61, -0.01, 0.39], [0, -2.0, -0.3], [0.35, -0.24, -1.81]]}, {"site": "O2", "mean": -2.43, "tensor": [[-1.99, 0.31, 0.43], [0.27, -1.75, 0.93], [0.4, 0.96, -3.55]]}, {"site": "O3", "mean": -2.07, "tensor": [[-1.87, 0.01, -0.35], [0.1, -2.7, -0.52], [-0.23, -0.57, -1.65]]}, {"site": "O4", "mean": -2.16, "tensor": [[-1.72, 0.01, -0.08], [0.08, -2.47, 0.3], [-0.07, 0.27, -2.28]]}, {"site": "O5", "mean": -2.11, "tensor": [[-2.37, -0.03, -0.13], [-0.06, -1.89, -0.18], [-0.06, 0.02, -2.07]]}], "infrared_active_frequencies_cm-1": [113, 149, 158, 167, 209, 221, 234, 241, 250, 272, 301, 312, 335, 368, 375, 430, 432, 447, 555, 619, 671, 730, 736, 779], "permittivity_that_each_adds": [0.93, 0.29, 0.6, 0.78, 0.57, 0.13, 0.52, 0.38, 0.25, 0.1, 0.02, 0.8, 0.61, 0.57, 0.08, 0.03, 0.37, 0.29, 0.15, 0.59, 0.18, 0.13, 0.16, 0.02], "other_optical_frequencies_cm-1": [85, 113, 123, 147, 193, 204, 235, 251, 275, 296, 354, 359, 401, 428, 441, 501, 654, 666, 742, 762, 797], "highest_polar_longitudinal_frequency_cm-1": 824}, "structure": {"cell": {"a": 5.68, "b": 5.749, "c": 6.968, "alpha": 106.29, "beta": 99.29, "gamma": 107.34}, "sites": [["Pr", "2i", 0.3498, 0.6898, 0.2202], ["Mn", "1a", 0, 0, 0], ["Mn", "1b", 0, 0, 0.5], ["Ge", "2i", 0.3033, 0.662, 0.7333], ["O", "2i", 0.0632, 0.6709, 0.8655], ["O", "2i", 0.0624, 0.9151, 0.238], ["O", "2i", 0.2675, 0.3497, 0.577], ["O", "2i", 0.3241, 0.8662, 0.5891], ["O", "2i", 0.4234, 0.258, 0.0621]], "relaxed_in": "r²SCAN+U (U = 1.7 eV on Mn)", "starting_structure": "a calculated one from the Materials Project"}, "ground_state": {"method": "r²SCAN+U", "program": "our DFT code", "energy_above_hull_meV_per_atom": 0, "magnetic_order_without_4f_moments": "antiferromagnetic"}, "notes_on_the_results": {"notes": ["Of the 8.55 that the ions add to the mean permittivity, 0.93 comes from the vibration at 113 cm⁻¹ (kinetic energy 36% Pr, 36% Mn and 28% O), 0.80 from that at 312 cm⁻¹ (59% O and 38% Mn) and 0.78 from that at 167 cm⁻¹ (33% Ge, 24% Mn, 23% O and 20% Pr). The polar vibrations' mean frequency, weighted by what each adds and taken over inverse squares, is 207 cm⁻¹.", "The lowest optical vibration's kinetic energy is 76% Pr and 15% Ge, and the highest one's 93% O.", "The structure's symmetry forbids piezoelectricity.", "For comparison, the crystal was relaxed again and calculated wholly in PBEsol, with a U of 3.9 eV on Mn. Its volume there is 0.7% smaller. Its gap on the k-mesh is then 1.28 eV. That gives a mean electronic permittivity of 4.92 and a static one of 13.6, with the lowest vibration at 84 cm⁻¹. That relaxation, and any run in PBEsol with phonons or Berry phases, count in this record's times, but not in its values."]}, "run_times": {"this_property": ["Our DFT code, r²SCAN+U finite-difference Γ-point phonons with their ground state (32 atoms, 40 k-points, spin-polarised): 69 min on 16 vCPUs (AMD EPYC).", "Our DFT code, r²SCAN+U single point with Berry-phase polarisation, 49 runs (32 atoms, 75 k-points, spin-polarised): 42 to 96 s each on 16 vCPUs (AMD EPYC), summing to 57 min.", "Our DFT code, HSE06 single point (32 atoms, 18 k-points, spin-polarised): 15 min on 16 vCPUs (AMD EPYC).", "Our DFT code, HSE06 DFPT permittivity and Born charges with their ground state (32 atoms, 18 k-points, spin-polarised): 25 min on 32 vCPUs (AMD EPYC).", "Our DFT code, PBEsol+U single point, 3 runs (32 atoms, spin-polarised): from 16 s (24 k-points) to 72 s (120 k-points) on 16 vCPUs (AMD EPYC), summing to 1.8 min.", "Our DFT code, PBEsol+U search for the lowest filling of the orbitals (32 atoms, 8 k-points, spin-polarised, light settings): 22 s on 4 vCPUs (AMD EPYC).", "Our DFT code, PBEsol+U relaxation (32 atoms, 24 k-points, spin-polarised, 8 steps): 85 s on 16 vCPUs (AMD EPYC).", "Our DFT code, PBEsol+U single point with band energies, 2 runs (32 atoms, 120 k-points, spin-polarised): 77 s (bands at 28 k-points) and 1.9 min (bands at 104 k-points) on 16 vCPUs (AMD EPYC).", "Our DFT code, PBEsol+U DFPT Γ-point phonons, permittivity and Born charges with their ground state (32 atoms, 72 k-points, 96-point k-mesh for the field's response in a reduced basis, spin-polarised): 2.2 h on 32 vCPUs (AMD EPYC).", "Together these used 123 vCPU-hours."]}}